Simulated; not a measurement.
{"formula": "BaLaCuRuO6", "space_group": "I-4", "property": "altermagnetism and spin splitting", "method": {"name": "r²SCAN+U (U = 3 eV on Cu)", "program": "dft", "known_error": "Its classing of a given order agreed with a second analysis for all 137 antiferromagnets in our tests, so it is as sure as the calculated order and structure."}, "notes": ["In the calculated order, spins are opposed in all of the Cu–Ru pairs at 3.86 Å and in none at 4.26 Å. The real crystal's pattern can be another.", "The remaining notes are on the crystal's structure and ground state.", "r²SCAN+U can choose the wrong magnetic order, or give one to a crystal that really has none.", "Where Cu is beyond divalent, the gap and the moments can be false: r²SCAN with a U gave both to LaCuO₃, whose films are paramagnetic metals (Wang et al., arXiv:2504.07369, 2025)."], "caution": "The crystal's structure or ground state is in some doubt; see the notes after the results.", "structure": {"cell": {"a": 5.458, "c": 8.527}, "sites": [["Ba", "2a", 0, 0, 0], ["La", "2b", 0, 0, 0.5], ["Cu", "2c", 0, 0.5, 0.25], ["Ru", "2d", 0, 0.5, 0.75], ["O", "4f", 0, 0.5, 0.5211], ["O", "8g", 0.197, 0.2011, 0.7301]], "relaxed_in": "r²SCAN+U (U = 3 eV on Cu)", "starting_structure": "a calculated one from the Alexandria database"}, "values": {"is_altermagnet": false, "largest_spin_moment_within_a_sphere_μB": 1.49}, "ground_state": {"method": "r²SCAN+U", "program": "dft", "energy_above_hull_meV_per_atom": 31, "magnetic_order": "antiferromagnetic"}, "notes_on_the_results": {"notes": ["It isn't an altermagnet, since a translation takes one spin's atoms to the other's, which makes the two spins' bands the same at every k-point. None of the orders that were searched is one.", "The remaining notes are on the crystal's structure and ground state.", "In rougher runs, whose k-points may differ, another magnetic order lies only 1.9 meV per Cu or Ru atom above the one that is given, and has a gap in r²SCAN+U that is about 0.5 eV wider.", "The crystal has moments on Ru, which has no U, and in our tests on such compounds the gap in r²SCAN+U was typically a third of HSE06's.", "The ground state leaves out spin–orbit coupling, which is strong on Ru, and can change or remove the moments, and with them the order and any gap."]}}